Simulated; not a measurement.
{"formula": "NiSi", "space_group": "Pmmn", "property": "lattice thermal conductivity", "of": {"temperature_K": 600}, "method": {"name": "the phonons' Boltzmann equation with three-phonon, four-phonon and isotope scattering but none by electrons, and wave-like tunnelling between branches, on forces from r²SCAN", "program": "The DFT code, phono3py 4.13 and FourPhonon 1.3, with our own scripts for the force constants", "known_error": "In our test on six metals, against the lattice's part in published calculations that have the electrons' scattering, three came within 15% and three were about 2 to 4 times too high, and four carbides and nitrides that we checked for their high values were 4 to 9 times too high."}, "notes": ["The conductivity is a mean over directions, for the perfect lattice as it is at 0 K, whether or not that survives to this temperature.", "The force constants were fitted to the forces in 128 randomly displaced supercells, without the long-range forces of Born charges, which need a gap.", "In r²SCAN the crystal has no gap, or one of under 0.1 eV. Heat that electrons carry, which is most of a good metal's, is left out, and so is their scattering of phonons. In our test, InAs, InSb and black phosphorus, whose calculated gaps are under 0.1 eV, came within 13% of their measured conductivities. Cu, TiC and θ-TaN came within 15% of the lattice's part in published calculations that have that scattering, but W was 4 times as high. Al was about 2 to 3.5 times as high as published even without it. TiN, HfN, TaC and NbC, which were checked for their high values, were 4 to 9 times as high as published lattice parts.", "The strongest bonds set the cubic forces' share, which says little of a loosely held atom.", "The carriers' medians are weighted by the heat that each mode carries, and that of the free path needn't be the product of the other two. These medians follow whichever modes still carry the heat, so more scattering can raise them.", "Branches are counted from the lowest at each wavevector.", "The phonons' mesh has 3,553 wavevectors, and a listed mode's share of the heat is that of all its equivalent wavevectors together. The modes nearest Γ also stand for the longer waves that the mesh misses, so their shares, and those of the lowest frequencies, depend on the mesh.", "Tunnelling between branches is in the conductivity, and is left out of the shares of the heat and of the medians.", "The grains' walls are taken to scatter every phonon. The values by axis within one grain have the bulk crystal's tunnelling.", "The heat capacity and the diffusivity too are the vibrations' alone.", "The supercells' electrons are smeared by 0.2 eV, which weakens any anomaly that comes from the Fermi surface.", "Wavevectors q are in the reciprocal axes of the conventional cell.", "The remaining notes are on the crystal's structure and ground state.", "The measured crystal that matches it was made under high pressure, and may be only metastable at normal pressure.", "A real form can lie above another if it is made at high pressure or temperature. DFT can also misrank two forms, as r²SCAN puts rutile above anatase, and hcp Co above bcc."], "structure": {"origin_choice": 2, "cell": {"a": 2.963, "b": 3.272, "c": 4.669}, "sites": [["Ni", "2a", 0.25, 0.25, 0.1569], ["Si", "2a", 0.25, 0.25, 0.6566]], "relaxed_in": "r²SCAN", "starting_structure": "a measured one from the Crystallography Open Database"}, "values": {"conductivity_W_per_m_K": 6.9, "conductivity_by_axis_W_per_m_K": {"a": 5.8, "b": 6.4, "c": 8.4}, "isotopically_pure_conductivity_W_per_m_K": 7.0, "conductivity_in_100_nm_grains_W_per_m_K": 5.4, "conductivity_by_axis_within_one_100_nm_grain_W_per_m_K": {"a": 4.5, "b": 5.2, "c": 6.4}, "frequency_below_which_heat_is_carried_in_100_nm_grains_cm-1": {"50%": 116, "90%": 207}, "percent_of_heat_by_the_lowest_three_branches_in_100_nm_grains": 82, "lattice_thermal_diffusivity_mm2_per_s": 1.9, "isochoric_heat_capacity_MJ_per_m3_K": 3.54, "heat_carriers": {"median_free_path_nm": 10, "median_speed_km_per_s": 3.8, "median_lifetime_ps": 2.5, "percent_of_heat_capacity_that_carries_half_the_heat": 2.0}, "frequency_below_which_heat_is_carried_cm-1": {"50%": 103, "90%": 197}, "percent_of_heat_by_frequency_cm-1": {"0 to 50": 19, "50 to 75": 15, "75 to 100": 13, "100 to 125": 16, "125 to 150": 11, "150 to 175": 10, "175 to 200": 6, "200 to 225": 5, "over 225": 5}, "percent_of_heat_by_branch": {"1": 34, "2": 20, "3": 31, "4": 3, "5": 6, "6": 2, "7 to 12": 3}, "modes_that_carry_the_most_heat": [{"branch": 3, "at": "q = (1/19, 0, 0)", "equivalent_wavevectors": 2, "frequency_cm-1": 31, "speed_km_per_s": 5.2, "lifetime_ps": 92, "percent_of_heat": 3.3}, {"branch": 3, "at": "q = (0, 0, 1/11)", "equivalent_wavevectors": 2, "frequency_cm-1": 54, "speed_km_per_s": 8.2, "lifetime_ps": 26, "percent_of_heat": 2.7}, {"branch": 3, "at": "q = (0, 1/17, 0)", "equivalent_wavevectors": 2, "frequency_cm-1": 36, "speed_km_per_s": 6.0, "lifetime_ps": 50, "percent_of_heat": 2.5}, {"branch": 3, "at": "q = (1/19, 0, 1/11)", "equivalent_wavevectors": 4, "frequency_cm-1": 66, "speed_km_per_s": 7.6, "lifetime_ps": 11, "percent_of_heat": 1.6}, {"branch": 3, "at": "q = (0, 1/17, 1/11)", "equivalent_wavevectors": 4, "frequency_cm-1": 68, "speed_km_per_s": 7.6, "lifetime_ps": 11, "percent_of_heat": 1.6}, {"branch": 3, "at": "q = (1/19, 1/17, 1/11)", "equivalent_wavevectors": 8, "frequency_cm-1": 79, "speed_km_per_s": 7.3, "lifetime_ps": 6.1, "percent_of_heat": 1.4}, {"branch": 1, "at": "q = (1/19, 0, 1/11)", "equivalent_wavevectors": 4, "frequency_cm-1": 32, "speed_km_per_s": 3.8, "lifetime_ps": 38, "percent_of_heat": 1.4}, {"branch": 1, "at": "q = (1/19, 0, 0)", "equivalent_wavevectors": 2, "frequency_cm-1": 26, "speed_km_per_s": 4.4, "lifetime_ps": 49, "percent_of_heat": 1.3}], "heat_capacity_weighted_anharmonic_linewidth_percent_of_frequency": 3.0, "cubic_forces_at_classical_thermal_displacements_percent_of_harmonic": 24, "four_phonon_percent_of_heat_carrying_phonons_scattering": 14, "tunnelling_percent_of_conductivity": 2}, "ground_state": {"method": "r²SCAN", "program": "dft", "energy_above_hull_meV_per_atom": 61, "magnetic_order": "none"}, "notes_on_the_results": {"notes": ["The conductivity would be 18% higher without four-phonon scattering, and 1% lower in the relaxation-time approximation.", "Our own correction for the longest sound waves, which phono3py's mesh samples poorly, gives 9% of the conductivity.", "Tunnelling isn't calculated again for the mean values without four-phonon scattering, with one isotope of each element and in grains, but is held at 0.17 W/(m K).", "By the fitted force constants, the lowest optical mode at Γ is 184 cm⁻¹, moving the atoms mostly along a, with 77% of its kinetic energy on Ni and 23% on Si; and the lowest mode of the waves that double the cell, at q = (1/2, 1/2, 0), is 80 cm⁻¹, with 77% of its kinetic energy on Ni and 23% on Si.", "A separate calculation of its harmonic spectrum, by frozen waves, found no imaginary mode at its own wavevectors.", "The remaining notes are on the crystal's structure and ground state.", "The crystal lies 61 meV per atom above another structure of this formula, a measured one (COD 2300558) in space group Pnma."]}, "run_times": {"this_property": ["Drawing of randomly displaced supercells: 1 s on 4 vCPUs (AMD EPYC).", "r²SCAN single point, 118 runs: from 9 s (20 atoms, 80 k-points) to 46 s (32 atoms, 144 k-points) on 16 vCPUs (AMD EPYC), summing to 32 min.", "r²SCAN single point, 14 runs (16 atoms): from 17 s (80 k-points) to 23 s (108 k-points) on 4 vCPUs (AMD EPYC), summing to 4.8 min.", "phono3py and FourPhonon, phonon Boltzmann transport with three-phonon scattering and randomly sampled four-phonon processes, after a fit of force constants to given forces (4 atoms, 3,553 three-phonon q-points): 5.3 min on 16 vCPUs (AMD EPYC).", "Together these used 10 vCPU-hours."]}}